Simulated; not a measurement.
{"formula": "Cs2PaBr5Cl", "space_group": "I4mm", "property": "magnetic ordering temperature, exchange couplings and magnons", "method": {"name": "r²SCAN+rVV10 fit to collinear orders' energies, with a classical Monte Carlo", "program": "The DFT code and UppASD 6.0.2", "known_error": "Our tests had too few crystals with such spins to give its error."}, "notes": ["These values belong to the calculated collinear order, which may well not be the real one, and another order would have others.", "The couplings are from the energies of collinear orders, with the relaxed crystal held. 10 runs were made, in cells of up to 36 atoms. The k-meshes have 9 to 27 points.", "The Curie–Weiss temperature is much rougher than an ordering temperature, and can have the wrong sign where couplings compete.", "With the same couplings, quantum spins S would have mean-field and Curie–Weiss temperatures (S + 1)/S times as large as these classical ones.", "The remaining notes are on the crystal's structure and ground state.", "Few compounds of Pa have been made, so a missing competing phase is likelier than usual.", "A partly filled 5f shell has several states in r²SCAN, and a calculation can end in one that is up to 0.1 eV per atom above the lowest, with another gap and another ranking of the magnetic orders.", "r²SCAN puts the filled 5f levels of protactinium too high and the empty ones too low, so the real gap may be much wider than r²SCAN's, as it was by 1.5 to 2 eV in our tests of three dioxides.", "With spin–orbit coupling a gap in r²SCAN+rVV10 is usually too narrow, so it needn't be nearer the real one than the gap without.", "r²SCAN+rVV10 can choose the wrong magnetic order, or give one to a crystal that really has none."], "caution": "Some of these results are doubtful; see the notes after them.", "structure": {"cell": {"a": 7.785, "c": 10.9}, "sites": [["Cs", "4b", 0, 0.5, 0], ["Pa", "2a", 0, 0, 0.2478], ["Br", "2a", 0, 0, 0.5042], ["Br", "8c", 0.2541, 0.2541, 0.2509], ["Cl", "2a", 0, 0, 0.0069]], "relaxed_in": "r²SCAN+rVV10", "starting_structure": "a calculated one from the Alexandria database"}, "values": {"curie_temperature_K": null}, "ground_state": {"method": "r²SCAN+rVV10", "program": "dft", "energy_above_hull_meV_per_atom": 3, "magnetic_order": "ferromagnetic", "kind_of_order_is_decided_in_this_method": false}, "notes_on_the_results": {"notes": ["Because of the f moments of Pa, none of the figures below is given as a value.", "They are fitted to E = −Σ J e·e over pairs of unit vectors, so a positive J favours parallel spins. There are 2 couplings, out to 7.8 Å, which take in those of longer bonds. The fit misses the energies by 0.00 meV per spin, where those energies span 0.21 meV per spin. The spins are Pa 1.0 μB, by the orders' net moments. Spin–orbit coupling is left out, and the functional describes the f moments of Pa badly, so what follows may be far from the truth. One of the orders lies 0.21 meV per spin below the calculated order.", "The chief couplings in meV, each with the first atom's number of such neighbours: Pa–Pa −0.02 (8 at 7.75 Å), −0.03 (4 at 7.79 Å).", "All of one atom's couplings add up to: Pa −0.30 meV.", "Cooled in UppASD, the model ends in a spiral or canted state, 0.21 meV per spin below this order. In that state the Pa–Pa pairs at 7.75 Å that are parallel in this order have a mean cosine of 0.00, and the Pa–Pa pairs at 7.79 Å that are parallel in this order have a mean cosine of −1.00.", "In a classical Monte Carlo (UppASD) the cooled state orders at 0.19 K, against 0.48 K in mean field. That state isn't the collinear order that was calculated. In one direction its order has next to no stiffness, since its layers or chains are hardly coupled or since couplings cancel, and a lone layer or chain of such spins never quite orders. So the Monte Carlo's figure is only an estimate: the temperature at which the order spreads across the finite sample that was simulated, or across one of its layers. Whether and where the real crystal orders would depend on its anisotropy and on quantum fluctuations, which are left out. The Curie–Weiss temperature is −1.2 K for these classical spins.", "The remaining notes are on the crystal's structure and ground state.", "The ground state's moments on protactinium are the spins alone, without the orbital moments that spin–orbit coupling brings. The real moments on protactinium, and their order, may be quite different, or they may vanish.", "The magnetic order is undecided, since the lowest states are too close to rank with confidence. The spins lie 7.7 Å or more apart and hardly couple, so they would be paramagnetic at all but the lowest temperatures.", "The gap depends on the order: in r²SCAN+rVV10 and on the same k-points, another state, with opposed spins and no net moment, has a gap that is 0.06 eV wider."]}, "run_times": {"this_property": ["r²SCAN+rVV10 single point, 4 runs (18 atoms, spin-polarised): from 43 s (16 k-points) to 59 s (3×3×3 k-mesh) on 4 vCPUs (Intel Xeon), summing to 3.4 min.", "r²SCAN+rVV10 single point, 6 runs (spin-polarised): from 18 s (18 atoms, 18 k-points) to 59 s (36 atoms, 12 k-points) on 16 vCPUs (Intel Xeon), summing to 3.6 min.", "UppASD, classical Heisenberg Monte Carlo temperature scan with the model's ground state (1 spin and 6 couplings per cell, supercells of some thousands of spins): 66 s on 16 vCPUs (AMD EPYC).", "Together these used 89 vCPU-minutes."]}}